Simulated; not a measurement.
{"series": "Ions by the loss of SiH3 from Bi(SiH3)ₙ, in the gas", "what_changes": "the number of SiH3 ligands, n", "about": "These values are gathered from the members' own records, and the series may have further members that aren't given here. A pair of members is compared in the methods that have both. The methods disagree on it if two put it in opposite orders, each by more than any stated margin, and it's otherwise too close to tell if one is within that margin. Signs are counted likewise. A percentage is null where the mean size is within the margin. Agreement between methods doesn't show that they're right.", "quantities": [{"quantity": "the threshold at 0 K of dissociative attachment, with the electron on what is lost, in eV", "methods_and_checks": ["A threshold is the least energy that an electron has to bring for the parts at rest, with no barrier or resonance calculated, and a negative one means that the step gives out energy. Single points in PySCF, in a triple-zeta basis with diffuse functions (quadruple zeta for CCSD(T)), on ωB97X-D3(BJ) structures, with a shared spin–orbit shift and, unless the value is vertical, zero-point energy. A member may never have been made. Each ion has the lowest form that any start reached. Other isomers weren't searched for, and may lie lower. Thresholds of attachment aren't checked against measurements."], "members": [{"member": "e⁻ + Bi(SiH3) → Bi + SiH3⁻", "ωB97M-V": 0.62, "PBE0-D3(BJ)": 0.73, "r²SCAN-D4": 0.67, "B2GP-PLYP-D3(BJ)": 0.77, "CCSD(T)": 0.47}, {"member": "e⁻ + Bi(SiH3)2 → Bi(SiH3) + SiH3⁻", "ωB97M-V": 0.59, "PBE0-D3(BJ)": 0.69, "r²SCAN-D4": 0.59, "B2GP-PLYP-D3(BJ)": 0.76, "CCSD(T)": 0.5}, {"member": "e⁻ + Bi(SiH3)3 → Bi(SiH3)2 + SiH3⁻", "ωB97M-V": 0.87, "PBE0-D3(BJ)": 0.98, "r²SCAN-D4": 0.85, "B2GP-PLYP-D3(BJ)": 1.07, "CCSD(T)": 0.83}], "agreement": {"margin": 0.05, "all methods": {"on_each_member's_sign": {"agree": 3, "disagree": 0}, "on_each_pair's_order": {"agree": 2, "disagree": 0, "too_close_to_tell": 1}}, "PBE0-D3(BJ) against ωB97M-V": {"on_each_member's_sign": {"agree": 3, "disagree": 0}, "on_each_pair's_order": {"agree": 2, "disagree": 0, "too_close_to_tell": 1}, "mean_difference": 0.107, "mean_absolute_difference_as_percent_of_the_mean_size": 15.4, "mean_absolute_difference_in_changes_between_members_as_percent_of_their_mean_size": 3.6}, "r²SCAN-D4 against ωB97M-V": {"on_each_member's_sign": {"agree": 3, "disagree": 0}, "on_each_pair's_order": {"agree": 2, "disagree": 0, "too_close_to_tell": 1}, "mean_difference": 0.01, "mean_absolute_difference_as_percent_of_the_mean_size": 3.4, "mean_absolute_difference_in_changes_between_members_as_percent_of_their_mean_size": 25.0}, "B2GP-PLYP-D3(BJ) against ωB97M-V": {"on_each_member's_sign": {"agree": 3, "disagree": 0}, "on_each_pair's_order": {"agree": 2, "disagree": 0, "too_close_to_tell": 1}, "mean_difference": 0.173, "mean_absolute_difference_as_percent_of_the_mean_size": 25.0, "mean_absolute_difference_in_changes_between_members_as_percent_of_their_mean_size": 17.9}, "CCSD(T) against ωB97M-V": {"on_each_member's_sign": {"agree": 3, "disagree": 0}, "on_each_pair's_order": {"agree": 2, "disagree": 0, "too_close_to_tell": 1}, "mean_difference": -0.0933, "mean_absolute_difference_as_percent_of_the_mean_size": 13.5, "mean_absolute_difference_in_changes_between_members_as_percent_of_their_mean_size": 39.3}}}, {"quantity": "the threshold at 0 K of dissociative ionisation, in eV", "methods_and_checks": ["A threshold is the least energy that an electron has to bring for the parts at rest, with no barrier or resonance calculated, and a negative one means that the step gives out energy. Single points in PySCF, in a triple-zeta basis with diffuse functions (quadruple zeta for CCSD(T)), on ωB97X-D3(BJ) structures, with a shared spin–orbit shift and, unless the value is vertical, zero-point energy. A member may never have been made. Each ion has the lowest form that any start reached. Other isomers weren't searched for, and may lie lower. The check that follows covers only the members that are marked as within it. On 16 measured thresholds of dissociative ionisation (of halomethanes, three hydrides and three carbonyls), ωB97M-V is off by a mean of 0.25 eV (2.1%), which passes the limit of 3% that was set beforehand, as do its trends."], "members": [{"member": "e⁻ + Bi(SiH3) → Bi⁺ + SiH3 + 2 e⁻", "note": "One determinant may give only part of the spin–orbit lowering of the free Bi⁺, so thresholds that produce it may be too high.", "ωB97M-V": 9.29, "PBE0-D3(BJ)": 9.4, "r²SCAN-D4": 9.42, "B2GP-PLYP-D3(BJ)": 9.24, "CCSD(T)": 9.15}, {"member": "e⁻ + Bi(SiH3)2 → Bi(SiH3)⁺ + SiH3 + 2 e⁻", "ωB97M-V": 9.56, "PBE0-D3(BJ)": 9.62, "r²SCAN-D4": 9.59, "B2GP-PLYP-D3(BJ)": 9.53, "CCSD(T)": 9.44}, {"member": "e⁻ + Bi(SiH3)3 → Bi(SiH3)2⁺ + SiH3 + 2 e⁻", "ωB97M-V": 9.77, "PBE0-D3(BJ)": 9.79, "r²SCAN-D4": 9.73, "B2GP-PLYP-D3(BJ)": 9.75, "CCSD(T)": 9.65}], "agreement": {"margin": 0.05, "all methods": {"on_each_member's_sign": {"agree": 3, "disagree": 0}, "on_each_pair's_order": {"agree": 3, "disagree": 0}}, "PBE0-D3(BJ) against ωB97M-V": {"on_each_member's_sign": {"agree": 3, "disagree": 0}, "on_each_pair's_order": {"agree": 3, "disagree": 0}, "mean_difference": 0.0633, "mean_absolute_difference_as_percent_of_the_mean_size": 0.7, "mean_absolute_difference_in_changes_between_members_as_percent_of_their_mean_size": 18.8}, "r²SCAN-D4 against ωB97M-V": {"on_each_member's_sign": {"agree": 3, "disagree": 0}, "on_each_pair's_order": {"agree": 3, "disagree": 0}, "mean_difference": 0.04, "mean_absolute_difference_as_percent_of_the_mean_size": 0.7, "mean_absolute_difference_in_changes_between_members_as_percent_of_their_mean_size": 35.4}, "B2GP-PLYP-D3(BJ) against ωB97M-V": {"on_each_member's_sign": {"agree": 3, "disagree": 0}, "on_each_pair's_order": {"agree": 3, "disagree": 0}, "mean_difference": -0.0333, "mean_absolute_difference_as_percent_of_the_mean_size": 0.3, "mean_absolute_difference_in_changes_between_members_as_percent_of_their_mean_size": 6.2}, "CCSD(T) against ωB97M-V": {"on_each_member's_sign": {"agree": 3, "disagree": 0}, "on_each_pair's_order": {"agree": 3, "disagree": 0}, "mean_difference": -0.127, "mean_absolute_difference_as_percent_of_the_mean_size": 1.3, "mean_absolute_difference_in_changes_between_members_as_percent_of_their_mean_size": 4.2}}}, {"quantity": "the threshold at 0 K of dissociative attachment, with the electron on what remains, in eV", "methods_and_checks": ["A threshold is the least energy that an electron has to bring for the parts at rest, with no barrier or resonance calculated, and a negative one means that the step gives out energy. Single points in PySCF, in a triple-zeta basis with diffuse functions (quadruple zeta for CCSD(T)), on ωB97X-D3(BJ) structures, with a shared spin–orbit shift and, unless the value is vertical, zero-point energy. A member may never have been made. Each ion has the lowest form that any start reached. Other isomers weren't searched for, and may lie lower. Thresholds of attachment aren't checked against measurements."], "members": [{"member": "e⁻ + Bi(SiH3) → Bi⁻ + SiH3", "ωB97M-V": 0.93, "PBE0-D3(BJ)": 0.93, "r²SCAN-D4": 0.82, "B2GP-PLYP-D3(BJ)": 0.97, "CCSD(T)": 0.81}, {"member": "e⁻ + Bi(SiH3)2 → Bi(SiH3)⁻ + SiH3", "ωB97M-V": 0.42, "PBE0-D3(BJ)": 0.42, "r²SCAN-D4": 0.3, "B2GP-PLYP-D3(BJ)": 0.48, "CCSD(T)": 0.3}, {"member": "e⁻ + Bi(SiH3)3 → Bi(SiH3)2⁻ + SiH3", "ωB97M-V": 0.41, "PBE0-D3(BJ)": 0.41, "r²SCAN-D4": 0.25, "B2GP-PLYP-D3(BJ)": 0.46, "CCSD(T)": 0.28}], "agreement": {"margin": 0.05, "all methods": {"on_each_member's_sign": {"agree": 3, "disagree": 0}, "on_each_pair's_order": {"agree": 2, "disagree": 0, "too_close_to_tell": 1}}, "PBE0-D3(BJ) against ωB97M-V": {"on_each_member's_sign": {"agree": 3, "disagree": 0}, "on_each_pair's_order": {"agree": 2, "disagree": 0, "too_close_to_tell": 1}, "mean_difference": 0.0, "mean_absolute_difference_as_percent_of_the_mean_size": 0.0, "mean_absolute_difference_in_changes_between_members_as_percent_of_their_mean_size": 0.0}, "r²SCAN-D4 against ωB97M-V": {"on_each_member's_sign": {"agree": 3, "disagree": 0}, "on_each_pair's_order": {"agree": 2, "disagree": 0, "too_close_to_tell": 1}, "mean_difference": -0.13, "mean_absolute_difference_as_percent_of_the_mean_size": 22.2, "mean_absolute_difference_in_changes_between_members_as_percent_of_their_mean_size": 9.6}, "B2GP-PLYP-D3(BJ) against ωB97M-V": {"on_each_member's_sign": {"agree": 3, "disagree": 0}, "on_each_pair's_order": {"agree": 2, "disagree": 0, "too_close_to_tell": 1}, "mean_difference": 0.05, "mean_absolute_difference_as_percent_of_the_mean_size": 8.5, "mean_absolute_difference_in_changes_between_members_as_percent_of_their_mean_size": 3.8}, "CCSD(T) against ωB97M-V": {"on_each_member's_sign": {"agree": 3, "disagree": 0}, "on_each_pair's_order": {"agree": 2, "disagree": 0, "too_close_to_tell": 1}, "mean_difference": -0.123, "mean_absolute_difference_as_percent_of_the_mean_size": 21.0, "mean_absolute_difference_in_changes_between_members_as_percent_of_their_mean_size": 1.9}}}]}